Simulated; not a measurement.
{"formula": "Cs2PbCd2Se4", "space_group": "C2/m", "property": "effective masses", "method": {"name": "r²SCAN+rVV10 without spin–orbit coupling or phonons, as the bare bands' conductivity masses, averaged over each edge's carriers at 300 K", "program": "The DFT code and BoltzTraP2 26.3.1", "known_error": "Without spin–orbit coupling, masses in compounds of Tl, Pb, Bi, Po or At can be far off, and in our tests on two lead chalcogenides were about four times the measured ones or more."}, "notes": ["A carrier's mass is the harmonic mean over directions.", "The distance to the next band is the least at one k-point, among the states within 0.1 eV of the edge.", "Spin–orbit coupling on its heavy atoms can change the masses markedly.", "Coordinates of k are in the reciprocal axes of the conventional cell."], "caution": "The crystal's structure or ground state is in some doubt; see the notes after the results.", "structure": {"cell": {"a": 16.606, "b": 4.421, "c": 8.403, "beta": 108.65}, "sites": [["Cs", "4i", 0.128, 0, 0.5436], ["Pb", "2a", 0, 0, 0], ["Cd", "4i", 0.3313, 0, 0.023], ["Se", "4i", 0.2045, 0, 0.1728], ["Se", "4i", 0.4813, 0, 0.2422]], "relaxed_in": "r²SCAN+rVV10", "starting_structure": "a calculated one from the Alexandria database"}, "values": {"electron_mass_mₑ": 0.48, "electron_masses_by_direction_mₑ": {"along b": 0.3, "at 10° from a": 0.49, "at 10° from the normal to the ab plane": 1.2}, "electron_density_of_states_mass_mₑ": 0.8, "effective_density_of_conduction_states_at_300_K_per_cm3": 1.8e+19, "conduction_bottom_at": "near k = (0.16, 0, 0.01)", "distance_to_the_next_conduction_band_eV": 0.37, "hole_mass_mₑ": 1.3, "hole_masses_by_direction_mₑ": {"along b": 0.71, "along c": 1.3, "normal to the bc plane": 5.2}, "hole_density_of_states_mass_mₑ": 2.5, "effective_density_of_valence_states_at_300_K_per_cm3": 9.8e+19, "valence_top_at": "near k = (0.98, 0.21, −0.5)", "distance_to_the_next_valence_band_eV": 0.69}, "ground_state": {"method": "r²SCAN+rVV10", "program": "dft", "energy_above_hull_meV_per_atom": 5, "magnetic_order": "none"}, "notes_on_the_results": {"notes": ["The remaining notes are on the crystal's structure and ground state.", "Spin–orbit coupling narrows the gap in r²SCAN+rVV10 little, if at all. In our tests on such compounds of Pb, Bi or Po, that gap was typically 20 to 30% narrower than HSE06's, which may itself be too wide."]}, "run_times": {"this_property": ["r²SCAN+rVV10 single point with band energies, 6 runs (9 atoms, 36 k-points): from 9 s (bands at 58 k-points) to 27 s (bands at 320 k-points) on 16 vCPUs (Intel Xeon), summing to 1.7 min.", "r²SCAN+rVV10 single point with band energies (9 atoms, 36 k-points, bands at 2 k-points): 11 s on 4 vCPUs (Intel Xeon).", "BoltzTraP2, band interpolation and Boltzmann transport (9 atoms, 3 bands, 705 irreducible k-points): 23 s on 4 vCPUs (AMD EPYC).", "Together these used 29 vCPU-minutes."]}}